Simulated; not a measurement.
{"material": "Fe(110) on Zr-ended ZrB₂(0001) (aluminium diboride structure)", "family": "metal films on borides", "design": {"metal": "Fe(110)", "substrate": "ZrB2(0001):Zr"}, "interface": "Fe(110) on Zr-ended ZrB₂(0001) (aluminium diboride structure)", "metal_structure": "bcc", "model": "A clean film on a clean face, at 0 K. It is strained to a common cell with at least six of its atoms to a layer, and never to a smaller one or a multiple of that, even where the two lattices match, so it usually meets the face at many different sites. The work of adhesion is the work to part them, or twice the metal's surface energy if that is less. The contact angle follows from it by the Young–Dupré equation.", "method": "r²SCAN+rVV10 with PAW at 450 eV, in the DFT code. The learned potential PET-MAD searched for the face's reconstruction and the film's placing, and DFT relaxed the lowest that it found, with the ceramic's lower half held and the film's outer layers rigid. There is no dipole correction. Each material's crystal and surface energy, and an insulator's band edges, were calculated once beforehand, and aren't among this design's timed runs.", "check_against_measurements": {"summary": "The work of adhesion was compared with published wetting, mostly read at second hand (Samsonov 1973, Passerone 2006 and 2007, and others). Nearly all is of liquid drops, whose works were divided by 0.78, the median ratio of the liquids' measured tensions to the calculated surface energies. On 18 pairs, changes were 1.21 J/m² off, against 1.36 for predicting none. All 18 were calculated to wet fully, though 13 were measured at over 90°, perhaps on oxidised faces. Each value is then twice the metal's surface energy, whatever the substrate. With one disputed pair, Cu on TiB₂, the method is no better than predicting no change. The height is unchecked. Those pairs are all on TiB₂, ZrB₂ and HfB₂, so the other borides are unchecked, as are films of Sb, Bi and compounds.", "properties": {"work of adhesion": {"bar": "missed, with an error in a change of 1.21 J/m² where at most 0.45 was allowed, and 55% of signs right where 80% were needed", "least_change_taken_as_resolved": "1.3 J/m²"}}}, "warnings": ["PET-MAD has no spin and distorts iron films, so this placing is little better than random. A defect left in the film can lower the work by about 0.25 J/m².", "The pair was screened for reactions by a potential with no spin, which can miss this metal's."], "work_of_adhesion_J_per_m2": 4.63, "work_to_part_J_per_m2": 4.63, "work_to_part_before_sides_relax_J_per_m2": 4.72, "work_to_part_by_PET_MAD_J_per_m2": 4.78, "contact_angle_degrees": 51, "metal_surface_energy_J_per_m2": 2.84, "ceramic_surface_energy_mean_of_both_faces_J_per_m2": 4.35, "first_layer_above_highest_ceramic_atom_angstrom": 2.44, "first_layer_to_nearest_ceramic_atom": {"Fe–B": {"least_angstrom": 4.11, "mean_angstrom": 4.25}, "Fe–Zr": {"least_angstrom": 2.62, "mean_angstrom": 2.76}}, "area_angstrom2": 52.0, "film_principal_strains": [0.0313, -0.0274], "angle_as_laid_between_film_shortest_in_plane_bond_and_face_shortest_repeat_degrees": 13.9, "k_mesh": [4, 3, 1], "structure_relaxed_by_PET_MAD": {"cell_angstrom": [[-6.328, 0.0, 0.0], [1.582, -8.22, 0.0], [0.0, 0.0, 27.719]], "elements": ["B", "B", "B", "B", "B", "B", "B", "B", "B", "B", "B", "B", "Zr", "Zr", "Zr", "Zr", "Zr", "Zr", "B", "B", "B", "B", "B", "B", "B", "B", "B", "B", "B", "B", "Zr", "Zr", "Zr", "Zr", "Zr", "Zr", "B", "B", "B", "B", "B", "B", "B", "B", "B", "B", "B", "B", "Zr", "Zr", "Zr", "Zr", "Zr", "Zr", "Fe", "Fe", "Fe", "Fe", "Fe", "Fe", "Fe", "Fe", "Fe", "Fe", "Fe", "Fe", "Fe", "Fe", "Fe", "Fe", "Fe", "Fe", "Fe", "Fe", "Fe", "Fe", "Fe", "Fe", "Fe", "Fe", "Fe", "Fe", "Fe", "Fe", "Fe", "Fe", "Fe", "Fe", "Fe", "Fe"], "positions_angstrom": [[-3.163, -3.653, 5.5], [-4.745, -0.913, 5.5], [0.001, -3.653, 5.5], [-1.581, -0.913, 5.5], [-1.581, -6.394, 5.5], [-4.745, -6.394, 5.5], [-1.583, -4.566, 5.5], [-3.165, -1.826, 5.5], [-4.747, -4.566, 5.5], [-0.001, -1.826, 5.5], [-0.001, -7.306, 5.5], [-3.165, -7.306, 5.5], [-3.164, -5.48, 7.142], [-4.746, -2.74, 7.142], [0.0, -5.48, 7.142], [-1.582, -2.74, 7.142], [-1.582, -8.22, 7.142], [-4.746, -8.22, 7.142], [-3.164, -3.653, 8.954], [-4.746, -0.913, 8.954], [0.0, -3.653, 8.954], [-1.582, -0.913, 8.954], [-1.582, -6.394, 8.954], [-4.746, -6.394, 8.954], [-1.582, -4.567, 8.954], [-3.164, -1.827, 8.954], [-4.746, -4.567, 8.954], [0.0, -1.827, 8.954], [0.0, -7.307, 8.954], [-3.164, -7.307, 8.954], [-3.162, -5.479, 10.728], [-4.746, -2.738, 10.732], [0.0, -5.48, 10.727], [-1.582, -2.739, 10.734], [-3.165, -0.002, 10.73], [-0.001, -0.002, 10.73], [-3.161, -3.653, 12.518], [-4.752, -0.91, 12.524], [0.003, -3.647, 12.517], [-1.586, -0.917, 12.525], [-1.582, -6.402, 12.512], [-4.74, -6.396, 12.5], [-1.576, -4.569, 12.518], [-3.165, -1.827, 12.513], [-4.74, -4.56, 12.512], [-0.008, -1.823, 12.523], [0.001, -7.32, 12.505], [-3.163, -7.304, 12.512], [-3.159, -5.475, 14.26], [-4.733, -2.708, 14.267], [0.037, -5.51, 14.21], [-1.603, -2.763, 14.3], [-3.174, -0.008, 14.275], [-0.003, 0.03, 14.289], [-2.525, -6.936, 16.524], [-6.458, -7.953, 16.493], [-4.003, -8.828, 16.74], [-1.856, -9.983, 16.469], [-5.762, -10.591, 16.774], [-3.777, -12.014, 16.466], [-1.418, -12.383, 16.587], [-5.61, -13.461, 16.543], [-4.796, -6.149, 16.499], [-2.209, -5.56, 18.398], [-6.259, -6.483, 18.345], [-3.96, -7.264, 18.383], [-1.718, -8.395, 18.298], [-5.694, -9.054, 18.402], [-3.432, -10.392, 18.299], [-1.094, -11.0, 18.408], [-5.164, -12.122, 18.39], [-2.878, -12.916, 18.382], [-2.588, -7.099, 20.2], [-6.631, -8.012, 20.2], [-4.346, -8.926, 20.2], [-2.061, -9.839, 20.2], [-6.104, -10.752, 20.2], [-3.819, -11.666, 20.2], [-1.534, -12.579, 20.2], [-5.577, -13.492, 20.2], [-4.874, -6.186, 20.2], [-2.852, -5.729, 22.219], [-6.895, -6.642, 22.219], [-4.61, -7.556, 22.219], [-2.325, -8.469, 22.219], [-6.368, -9.382, 22.219], [-4.083, -10.296, 22.219], [-1.798, -11.209, 22.219], [-5.84, -12.122, 22.219], [-3.555, -13.036, 22.219]]}, "structure_relaxed_by_DFT": {"cell_angstrom": [[-6.328, 0.0, 0.0], [1.582, -8.22, 0.0], [0.0, 0.0, 27.719]], "elements": ["B", "B", "B", "B", "B", "B", "B", "B", "B", "B", "B", "B", "Zr", "Zr", "Zr", "Zr", "Zr", "Zr", "B", "B", "B", "B", "B", "B", "B", "B", "B", "B", "B", "B", "Zr", "Zr", "Zr", "Zr", "Zr", "Zr", "B", "B", "B", "B", "B", "B", "B", "B", "B", "B", "B", "B", "Zr", "Zr", "Zr", "Zr", "Zr", "Zr", "Fe", "Fe", "Fe", "Fe", "Fe", "Fe", "Fe", "Fe", "Fe", "Fe", "Fe", "Fe", "Fe", "Fe", "Fe", "Fe", "Fe", "Fe", "Fe", "Fe", "Fe", "Fe", "Fe", "Fe", "Fe", "Fe", "Fe", "Fe", "Fe", "Fe", "Fe", "Fe", "Fe", "Fe", "Fe", "Fe"], "positions_angstrom": [[-3.163, -3.653, 5.5], [-4.745, -0.913, 5.5], [0.001, -3.653, 5.5], [-1.581, -0.913, 5.5], [-1.581, -6.394, 5.5], [-4.745, -6.394, 5.5], [-1.583, -4.566, 5.5], [-3.165, -1.826, 5.5], [-4.747, -4.566, 5.5], [-0.001, -1.826, 5.5], [-0.001, -7.306, 5.5], [-3.165, -7.306, 5.5], [-3.164, -5.48, 7.142], [-4.746, -2.74, 7.142], [0.0, -5.48, 7.142], [-1.582, -2.74, 7.142], [-1.582, -8.22, 7.142], [-4.746, -8.22, 7.142], [-3.164, -3.653, 8.954], [-4.746, -0.913, 8.954], [0.0, -3.653, 8.954], [-1.582, -0.913, 8.954], [-1.582, -6.394, 8.954], [-4.746, -6.394, 8.954], [-1.582, -4.567, 8.954], [-3.164, -1.827, 8.954], [-4.746, -4.567, 8.954], [0.0, -1.827, 8.954], [0.0, -7.307, 8.954], [-3.164, -7.307, 8.954], [-3.165, -5.479, 10.734], [-4.753, -2.742, 10.736], [-0.002, -5.478, 10.737], [-1.578, -2.739, 10.738], [-3.165, -0.0, 10.732], [-0.0, -0.002, 10.733], [-3.164, -3.654, 12.512], [-4.751, -0.913, 12.509], [-0.0, -3.651, 12.519], [-1.584, -0.912, 12.512], [-1.582, -6.397, 12.506], [-4.748, -6.391, 12.504], [-1.582, -4.569, 12.514], [-3.167, -1.829, 12.506], [-4.748, -4.565, 12.514], [-0.005, -1.824, 12.516], [-0.002, -7.31, 12.506], [-3.166, -7.304, 12.505], [-3.164, -5.49, 14.227], [-4.738, -2.723, 14.236], [0.0, -5.5, 14.229], [-1.596, -2.74, 14.238], [-3.177, -0.013, 14.224], [0.002, 0.028, 14.232], [-2.406, -7.084, 16.632], [-6.376, -8.028, 16.62], [-4.025, -8.994, 16.691], [-1.775, -9.9, 16.617], [-5.793, -10.72, 16.79], [-3.622, -11.785, 16.723], [-1.313, -12.485, 16.666], [-5.459, -13.503, 16.756], [-4.702, -6.177, 16.609], [-2.638, -5.749, 18.709], [-6.675, -6.669, 18.725], [-4.386, -7.56, 18.709], [-2.105, -8.479, 18.7], [-6.145, -9.369, 18.738], [-3.851, -10.313, 18.728], [-1.573, -11.214, 18.722], [-5.623, -12.148, 18.757], [-3.331, -13.066, 18.729], [-2.349, -7.112, 20.759], [-6.392, -8.025, 20.759], [-4.107, -8.938, 20.759], [-1.822, -9.852, 20.759], [-5.865, -10.765, 20.759], [-3.58, -11.678, 20.759], [-1.295, -12.592, 20.759], [-5.338, -13.505, 20.759], [-4.634, -6.198, 20.759], [-2.613, -5.742, 22.778], [-6.656, -6.655, 22.778], [-4.371, -7.568, 22.778], [-2.086, -8.482, 22.778], [-6.128, -9.395, 22.778], [-3.843, -10.308, 22.778], [-1.558, -11.222, 22.778], [-5.601, -12.135, 22.778], [-3.316, -13.048, 22.778]]}, "run_times": ["search of a film's placings with PET-MAD (90 atoms): 60 s on 16 vCPUs (AMD EPYC).", "r²SCAN+rVV10 relaxation of a slab, 5 runs (36 to 90 atoms): 20 to 1,869 s each on 16 vCPUs (AMD EPYC)."]}